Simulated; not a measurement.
{"material": "amorphous Zn₄₃In₃₀Ga₂₇ oxide", "nominal_atomic_percent": {"Ga": 11.82, "In": 13.13, "O": 56.24, "Zn": 18.82}, "how_its_cells_were_made": "The learned potential PET-MAD-S 1.6 cooled 6 melts of about 101 atoms (starting temperature 3200 to 3600 K) at 70 to 210 K/ps, with its pressure corrected to DFT's, to 45% of their starting temperature, and then to 300 K in a few ps. VASP, in r²SCAN+rVV10 without spin, then relaxed each glass's atoms and volume at 0 K. Springs kept the hot anions from pairing. So fast a quench leaves more disorder than a real glass has, and the composition may really crystallise or unmix.", "cell": "Number 3 of 6. One cell's values scatter about the glass's.", "atoms_in_the_cell": {"Ga": 12, "In": 14, "O": 58, "Zn": 19}, "structure": {"method": "A learned potential's quench, last relaxed in r²SCAN+rVV10 by our DFT code.", "cubic_cell_side_angstrom": 10.732, "positions_angstrom": {"Ga": [[8.83, 1.04, 10.65], [7.46, 8.57, 3.48], [9.5, 8.17, 6.65], [0.14, 9.61, 4.24], [2.54, 9.51, 1.09], [10.21, 6.59, 3.72], [3.28, 1.74, 8.55], [3.13, 4.13, 6.37], [1.99, 9.76, 6.89], [6.09, 9.68, 0.89], [9.78, 5.73, 9.26], [6.7, 4.59, 9.82]], "In": [[8.14, 0.41, 5.68], [4.67, 6.83, 1.14], [0.28, 5.12, 6.51], [5.37, 8.82, 5.92], [9.95, 3.75, 0.89], [1.63, 4.04, 3.54], [2.11, 4.73, 9.34], [7.95, 6.34, 1.36], [9.83, 9.08, 1.0], [7.19, 1.08, 2.62], [0.84, 1.97, 6.16], [8.48, 3.6, 4.13], [7.43, 7.92, 9.1], [5.65, 5.76, 4.1]], "O": [[3.27, 8.77, 5.71], [9.27, 9.37, 5.2], [4.18, 8.83, 0.43], [6.25, 10.49, 6.63], [4.2, 2.72, 7.29], [8.91, 1.55, 4.05], [0.33, 5.17, 10.6], [6.5, 8.15, 1.86], [6.11, 6.42, 10.17], [9.65, 6.51, 5.56], [4.67, 4.32, 5.25], [4.59, 0.54, 8.99], [4.0, 6.61, 3.15], [1.13, 8.33, 0.42], [8.72, 2.13, 1.47], [10.17, 10.49, 10.12], [7.27, 2.21, 6.51], [8.41, 4.86, 10.47], [0.76, 6.29, 8.37], [10.1, 2.37, 9.92], [2.66, 9.26, 2.87], [2.2, 0.46, 0.5], [6.4, 2.89, 3.31], [9.01, 7.74, 2.75], [1.54, 3.62, 7.44], [9.45, 4.4, 7.84], [3.48, 5.45, 7.83], [7.3, 4.89, 5.19], [7.55, 1.51, 9.37], [5.59, 7.91, 7.79], [6.54, 4.84, 8.01], [6.53, 7.58, 4.76], [2.52, 2.74, 9.94], [10.55, 3.68, 4.95], [6.35, 9.49, 9.81], [6.99, 10.24, 3.96], [8.4, 9.42, 7.77], [10.62, 10.26, 2.56], [0.35, 8.92, 7.44], [1.31, 10.7, 5.26], [3.06, 5.93, 0.11], [5.59, 3.42, 10.62], [9.8, 1.19, 6.99], [2.13, 5.69, 5.57], [2.78, 8.62, 8.27], [5.55, 0.66, 1.3], [1.88, 0.71, 7.81], [4.49, 0.83, 4.7], [8.05, 10.34, 1.07], [9.16, 5.02, 2.65], [6.17, 5.46, 2.05], [9.0, 7.47, 10.6], [1.0, 5.87, 2.8], [0.77, 2.77, 2.05], [3.54, 3.34, 2.41], [8.8, 6.88, 7.97], [2.44, 2.83, 5.01], [0.71, 7.91, 4.34]], "Zn": [[6.91, 10.72, 8.4], [4.38, 2.61, 4.06], [5.42, 3.65, 1.77], [2.73, 7.05, 6.91], [0.92, 1.23, 9.99], [5.09, 6.19, 8.4], [3.11, 10.48, 4.18], [5.67, 1.55, 10.28], [10.3, 1.39, 2.66], [5.22, 1.33, 6.4], [1.15, 8.05, 9.2], [10.02, 10.44, 8.21], [6.1, 3.72, 6.46], [1.44, 6.41, 1.02], [8.1, 5.5, 6.79], [2.65, 2.2, 1.18], [8.79, 2.57, 8.06], [2.48, 7.45, 3.85], [4.41, 9.25, 9.17]]}}, "density": {"method": "The volume that VASP's r²SCAN+rVV10 gave after the learned potential's quench.", "known_error": "It was 4% from the measured density (root mean square) in 45 oxide glasses and dense films.", "g_per_cm3": 6.2}, "thermal_conductivity": {"method": "Calculated by the harmonic theory of Allen and Feldman, in r²SCAN+rVV10 without spin, by our plane-wave PAW DFT code. That relaxed the cell's atoms again at its volume, to 0.003 eV/Å, and found its force constants by perturbation theory, at 500 eV and Γ. They were interpolated to 4×4×4 wavevectors, with the long-ranged forces of the Born charges. A mode's diffusivity sums its couplings to the others by the heat flux, and we gave that sum's delta function a Gaussian's standard deviation of 0.97 meV, which is four spacings of the lower half of the modes. The modes have Bose–Einstein statistics, and the structure is frozen at every temperature. Anharmonicity, the long free paths of sound waves, any electrons' heat and a film's interfaces are left out.", "known_error": "It usually reads low, and it failed its check on films. For about 55 bulk oxide glasses at room temperature, it gave a median 0.8 of the measured value, and 0.65 to 1.1 for eight in ten. About a quarter of those were measured as diffusivities, which we multiplied by our own heat capacities. For 19 oxide and nitride films the median was 0.8 too, but that range was 0.5 to 1.6, and it predicted the changes between one laboratory's films no better than assuming none. In–Zn and In–Ga–Zn oxides read 0.45 to 0.75, and no oxide of Hf or Zr could be checked. Other temperatures are nearly unchecked, and the cold values can be much lower still, as Si₃N₄'s was at 100 K.", "at_300_k_w_per_m_k": 0.827, "along_x_y_and_z_at_300_k_w_per_m_k": [0.807, 0.87, 0.805], "by_temperature_w_per_m_k": {"100 K": 0.468, "150 K": 0.615, "200 K": 0.714, "250 K": 0.781, "300 K": 0.827, "400 K": 0.882, "500 K": 0.911, "600 K": 0.928}}, "dielectric_response": {"method": "Perturbation theory in r²SCAN+rVV10 by our DFT code, on a shifted 2×2×2 mesh, with the ions' part from the harmonic modes at Γ. One soft mode can dominate that part in a cell.", "known_error": "These weren't themselves checked against measurements. In 356 oxide cells both constants were a median 2% above those of a method in VASP, whose static constant erred by about 25% against measured oxides. That one was 1.6 to 1.8 times too high for five of nine films with much La or Zr, and only 0.4 to 0.6 of the four highest measured constants, those of Nb₂O₅, SrTa₂O₆, LaLuO₃ and a bismuth borate.", "electronic_dielectric_constant": 4.27, "static_dielectric_constant": 15.0, "mean_born_charges_e": {"Ga": 2.99, "In": 3.29, "O": -2.11, "Zn": 2.13}}, "notes_on_the_results": {"remarks": ["1 of the 6 melts showed Bragg peaks at first, and ended amorphous only when cooled again, faster."]}, "run_times": ["r²SCAN+rVV10 relaxation, perturbation theory with a field and Allen–Feldman sums in our DFT code (103 atoms): 661 s on 16 vCPUs (AMD EPYC)."]}